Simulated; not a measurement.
{"series": "A molecule parts over two of the surface's atoms (the proton's relay: none; the surface: chlorinated rutile TiO₂(110), with 2.6 terminal Cl and 2.6 bridging Cl per nm²; the site: 1; the cation's halogens: Cl; the atoms to which its halves are drawn: Ti and O)", "what_changes": "the etchant", "about": "These values are gathered from the members' own records, and the series may have further members that aren't given here. A pair of members is compared in the methods that have both. The methods disagree on it if two put it in opposite orders, each by more than any stated margin, and it's otherwise too close to tell if one is within that margin. Signs are counted likewise. A percentage is null where the mean size is within the margin. Agreement between methods doesn't show that they're right.", "quantities": [{"quantity": "the adsorption energy, in eV", "methods_and_checks": ["Plane-wave PAW DFT on slabs in the DFT code, with no zero-point terms. A learned potential proposed the structures, r²SCAN+rVV10 converged them, and any other method is a single point on those. This sort of step hasn't been checked against measurements. Where 17 saddles from the same search were set against experiments, mostly for small molecules on silicon and metals, r²SCAN+rVV10's energy from the gas was off by 0.38 eV on average (70% of their mean size), and too low in 16. RPBE has no dispersion term, so can put a state that dispersion binds, as it does a large adsorbed molecule, far too high. The methods' agreement is therefore also counted without it."], "members": [{"member": "HCl", "note": "Its own record lists a doubt. Its path starts after some of the surface's atoms have changed their bonds, whose barrier wasn't calculated.", "r²SCAN+rVV10": -0.68, "HSE06-D3(BJ)": -0.69, "rev-vdW-DF2": -0.56, "RPBE": 0.17, "ωB97M-V": -0.57}, {"member": "HF", "note": "Its own record lists a doubt. Its path starts after some of the surface's atoms have changed their bonds, whose barrier wasn't calculated.", "r²SCAN+rVV10": -0.99, "HSE06-D3(BJ)": -0.86, "rev-vdW-DF2": -0.8, "RPBE": -0.23, "ωB97M-V": -0.9}], "agreement": {"margin": 0.03, "all methods but RPBE": {"on_each_member's_sign": {"agree": 2, "disagree": 0}, "on_each_pair's_order": {"agree": 1, "disagree": 0}}, "all methods": {"on_each_member's_sign": {"agree": 1, "disagree": 1}, "on_each_pair's_order": {"agree": 1, "disagree": 0}}, "HSE06-D3(BJ) against r²SCAN+rVV10": {"on_each_member's_sign": {"agree": 2, "disagree": 0}, "on_each_pair's_order": {"agree": 1, "disagree": 0}, "mean_difference": 0.06, "mean_absolute_difference_as_percent_of_the_mean_size": 8.4, "mean_absolute_difference_in_changes_between_members_as_percent_of_their_mean_size": 45.2}, "rev-vdW-DF2 against r²SCAN+rVV10": {"on_each_member's_sign": {"agree": 2, "disagree": 0}, "on_each_pair's_order": {"agree": 1, "disagree": 0}, "mean_difference": 0.155, "mean_absolute_difference_as_percent_of_the_mean_size": 18.6, "mean_absolute_difference_in_changes_between_members_as_percent_of_their_mean_size": 22.6}, "ωB97M-V against r²SCAN+rVV10": {"on_each_member's_sign": {"agree": 2, "disagree": 0}, "on_each_pair's_order": {"agree": 1, "disagree": 0}, "mean_difference": 0.1, "mean_absolute_difference_as_percent_of_the_mean_size": 12.0, "mean_absolute_difference_in_changes_between_members_as_percent_of_their_mean_size": 6.5}, "RPBE against r²SCAN+rVV10": {"on_each_member's_sign": {"agree": 1, "disagree": 1}, "on_each_pair's_order": {"agree": 1, "disagree": 0}, "mean_difference": 0.805, "mean_absolute_difference_as_percent_of_the_mean_size": 96.4, "mean_absolute_difference_in_changes_between_members_as_percent_of_their_mean_size": 29.0}}}]}